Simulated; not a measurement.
{"formula": "Sr3Co2O5Cl2", "space_group": "Imm2", "property": "electronic permittivity and Born charges", "method": {"name": "HSE06 perturbation theory, with the ions held, on the structure from r²SCAN+U (U = 2.3 eV on Co), in its magnetic order and averaged over that order's domains", "program": "dft", "known_error": "In our tests of HSE06 on 15 magnetic insulators, beside four in which it gave no value or didn't finish, the electronic permittivity was typically 6% from the measured one, and no crystal's mean error was much over 10%, except in two compounds of Eu, whose values were 20 and 51% too high."}, "notes": ["The indices and the reflectance, at normal incidence, hold well below the gap and above the vibrations, and the polarisability is by Clausius and Mossotti's relation. A single permittivity is a mean over directions, and the single index and the reflectance follow from the mean electronic permittivity. The principal indices are listed lowest first, and the birefringence is their spread.", "Tensors have x along a and y in the plane of a and b, and a Born tensor is that of the atom at its site's listed position, with a row for each direction of the field. An element's sites are numbered in the structure's order.", "The structure's stability wasn't tested in HSE06.", "The remaining notes are on the crystal's structure and ground state.", "In our tests on oxides, the gap in r²SCAN with a U missed measured ones by 0.5 eV on average, and was about as often too wide as too narrow.", "r²SCAN+U can choose the wrong magnetic order, or give one to a crystal that really has none.", "With a U, an order of the d orbitals can distort a crystal far more than it really does."], "caution": "Some of these results are doubtful; see the notes after them.", "values": {"electronic_permittivity": 4.65, "refractive_index": 2.16, "principal_refractive_indices": [2.007, 2.147, 2.305], "birefringence": 0.298, "reflectance_below_the_gap": 0.134, "electronic_polarisability_Å3_per_formula_unit": 24.1, "electronic_permittivity_tensor": [[4.61, 0, 0], [0, 4.03, 0], [0, 0, 5.31]], "born_charges_e": [{"site": "Sr1", "mean": 2.23, "tensor": [[2.44, 0, 0], [0, 1.74, 0], [0, 0, 2.52]]}, {"site": "Sr2", "mean": 2.57, "tensor": [[2.49, 0, 0], [0, 2.82, -0.02], [0, -0.02, 2.39]]}, {"site": "Co", "mean": 4.1, "tensor": [[4.2, 0, 0], [0, 2.55, 0.04], [0, 0.25, 5.54]]}, {"site": "O1", "mean": -2.08, "tensor": [[-1.77, 0, 0], [0, -2.57, 0], [0, 0, -1.88]]}, {"site": "O2", "mean": -2.53, "tensor": [[-3.81, 0, 0], [0, -1.64, -0.07], [0, 0.04, -2.13]]}, {"site": "O3", "mean": -2.84, "tensor": [[-1.95, 0, 0], [0, -1.63, -0.05], [0, -0.08, -4.95]]}, {"site": "Cl", "mean": -1.37, "tensor": [[-1.27, 0, 0], [0, -1.68, 0], [0, 0.01, -1.17]]}]}, "structure": {"cell": {"a": 4.075, "b": 23.987, "c": 3.76}, "sites": [["Sr", "2a", 0, 0, 0], ["Sr", "4d", 0, 0.1552, 0.0044], ["Co", "4d", 0, 0.4218, 0.0071], ["O", "2b", 0, 0.5, 0.973], ["O", "4d", 0, 0.0847, 0.5039], ["O", "4d", 0, 0.4076, 0.4985], ["Cl", "4d", 0, 0.2961, 0.0031]], "relaxed_in": "r²SCAN+U (U = 2.3 eV on Co)", "starting_structure": "a measured one from the Crystallography Open Database"}, "ground_state": {"method": "r²SCAN+U", "program": "dft", "energy_above_hull_meV_per_atom": 16, "magnetic_order": "antiferromagnetic"}, "notes_on_the_results": {"notes": ["Where the gap without exact exchange is narrow or closed, as it is here, HSE06's electronic permittivity can be far off.", "The remaining notes are on the crystal's structure and ground state.", "The crystal's relaxation began in space group I4/mmm with 12 atoms in the primitive cell, and didn't keep that symmetry."]}, "run_times": {"this_property": ["HSE06 single point (24 atoms, 16 k-points, spin-polarised): 26 min on 16 vCPUs (AMD EPYC).", "HSE06 DFPT permittivity and Born charges with their ground state (24 atoms, 16 k-points, further k-points of its own for the field's response, spin-polarised): 14 min on 32 vCPUs (AMD EPYC).", "Together these used 15 vCPU-hours."]}}